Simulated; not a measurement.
{"formula": "LiAlP4O12", "space_group": "Pbcn", "property": "Bader charges", "method": {"name": "r²SCAN, with Bader's analysis of the density", "program": "our DFT code", "known_error": "In our tests on over 100 crystals, our DFT code's and VASP's mean charges of an element differed by 0.01 e in the median, and by about 0.3 e at most, in perchlorates, where our DFT code's match a calculation with all the electrons."}, "notes": ["Sites are numbered by element in the order of the structure's list, and are given only where an element's atoms differ by 0.05 e or more.", "A Bader charge is not an oxidation state: in a salt it's usually smaller, and in an alloy it also counts how the atoms share the space.", "Our own script averages the atoms' charges, and gives any maximum of the density on a bond between two like atoms of a non-metal or metalloid to those atoms.", "The remaining notes are on the crystal's structure and ground state.", "The gap in r²SCAN is typically 20 to 30% too narrow, by our tests."], "structure": {"cell": {"a": 12.454, "b": 8.256, "c": 8.942}, "sites": [["Li", "4c", 0, 0.0071, 0.25], ["Al", "4c", 0, 0.3673, 0.25], ["P", "8d", 0.1387, 0.1814, 0.0058], ["P", "8d", 0.1482, 0.4645, 0.5111], ["O", "8d", 0.0625, 0.1986, 0.1358], ["O", "8d", 0.067, 0.4729, 0.6336], ["O", "8d", 0.1041, 0.0906, 0.8735], ["O", "8d", 0.1203, 0.3659, 0.3772], ["O", "8d", 0.1802, 0.3577, 0.9592], ["O", "8d", 0.2442, 0.1042, 0.0802]], "relaxed_in": "r²SCAN", "starting_structure": "a calculated one from the Materials Project"}, "values": {"mean_charges_e": {"Li": 0.92, "Al": 2.63, "P": 3.9, "O": -1.59}, "charges_of_unlike_sites_e": {"O1": -1.62, "O2": -1.6, "O3": -1.56, "O4": -1.6, "O5": -1.6, "O6": -1.6}, "mean_basin_volumes_Å3": {"Li": 3.3, "Al": 3.1, "P": 2.8, "O": 16.9}}, "ground_state": {"method": "r²SCAN", "program": "our DFT code", "energy_above_hull_meV_per_atom": 1, "magnetic_order": "none"}, "notes_on_the_results": {"notes": ["The basins leave out 4% of the cell, where the density is under 0.001 electrons per bohr³."]}, "run_times": {"this_property": ["Our DFT code, r²SCAN single point with Bader charges (72 atoms, 54 k-points): 55 s on 16 vCPUs (AMD EPYC)."]}}